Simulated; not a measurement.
{"formula": "La3SeI7", "space_group": "P3m1", "property": "orbital make-up of the electronic states", "method": {"name": "r²SCAN+rVV10, with Löwdin's projections of the states", "program": "our DFT code", "known_error": "In our tests on 61 crystals, our DFT code and VASP agreed within 0.05 eV on a centre and 1 point on a share nine times in ten, but another choice of orbitals often changes a share by 10 to 60% of itself, and typically moves a centre by 0.1 eV, or by 0.3 for an early metal's d and 0.7 for a metal's p."}, "notes": ["Our DFT code projects the states on free atoms' orbitals, made orthogonal by Löwdin's method, and our own script averages over energy, so counts and shares are approximate.", "A shell's centre is the mean energy of the middle 80% of its filled states, over all its element's atoms, and its marks are the means around their 10% and 90% points. Its count includes its share of the bonds, so a formally empty shell has one too.", "Energies are from the valence-band top, and states are counted down to −12 eV, or −17 for La 5d, Se 4p and I 5p. A shell may have gaps between its marks, so its centre is a mean and needn't be a level. Weight in a distant band can pull a mark far out, and the centre too.", "The shares of the highest filled and the lowest empty state are means over any states that are degenerate with them. Those within 0.3 eV can differ, since a flatter band nearby can outweigh that state.", "The rest of the states lies in shells that aren't named, such as most elements' outer s, or in no orbital, as between the atoms. Most metals' empty p shells aren't projected on, so their neighbours' counts and shares take in part of that weight.", "The d shell of La is wide enough to take in part of the neighbours' states, so its weight in the filled states can be too high.", "The f shell of La is empty in the free atom, so its count is mixed in from other states, and its weight in the filled states depends much on the projection.", "r²SCAN puts the empty f levels of La too low, so their share of the lowest empty states can be too high.", "These states are calculated without spin–orbit coupling, which would split I 5p and Se 4p.", "The remaining notes are on the crystal's structure and ground state.", "The gap of a halide in r²SCAN+rVV10 is typically 25 to 35% too narrow, by our tests.", "With spin–orbit coupling a gap in r²SCAN+rVV10 is usually too narrow, so it needn't be nearer the real one than the gap without."], "structure": {"cell": {"a": 9.101, "c": 6.88}, "sites": [["La", "3d", 0.1597, 0.8403, 0], ["Se", "1a", 0, 0, 0.2057], ["I", "1b", "1/3", "2/3", 0.7282], ["I", "3d", 0.5004, 0.4996, 0.2474], ["I", "3d", 0.834, 0.166, 0.7275]], "relaxed_in": "r²SCAN+rVV10", "starting_structure": "a calculated one from the Alexandria database"}, "values": {"filled_shells": {"La 5d": {"electrons_per_atom": 1.7, "centre_eV": null, "lower_mark_eV": null, "upper_mark_eV": -0.6}, "La 4f": {"electrons_per_atom": 0.2, "centre_eV": -0.69, "lower_mark_eV": -2.8, "upper_mark_eV": -0.2}, "Se 4p": {"electrons_per_atom": 4.6, "centre_eV": -0.82, "lower_mark_eV": -1.9, "upper_mark_eV": -0.3}, "I 5p": {"electrons_per_atom": 5.3, "centre_eV": -1.21, "lower_mark_eV": -2.2, "upper_mark_eV": -0.3}}, "shares_within_0.3_eV_of_the_valence_band_top_percent": {"I 5p": 82, "Se 4p": 11, "La 5d": 3, "La 4f": 2, "the rest": 1}, "shares_within_0.3_eV_of_the_conduction_band_bottom_percent": {"La 5d": 63, "La 4f": 27, "I 5p": 4, "Se 4p": 1, "the rest": 5}, "shares_of_the_highest_filled_state_percent": {"I 5p": 77, "Se 4p": 14, "La 4f": 6, "La 5d": 2, "the rest": 1}, "shares_of_the_lowest_empty_state_percent": {"La 5d": 84, "I 5p": 5, "La 4f": 3, "Se 4p": 1, "the rest": 6}}, "ground_state": {"method": "r²SCAN+rVV10", "program": "our DFT code", "energy_above_hull_meV_per_atom": 94, "magnetic_order": "none"}, "notes_on_the_results": {"notes": ["Part of La 5d lies far down, among the s bands, which pull its lower mark down to −9.7 eV, and can pull its centre too, which comes out at −2.15 eV, so neither is given as a value."]}, "run_times": {"this_property": ["Our DFT code, r²SCAN+rVV10 single point with density of states (11 atoms, 4×4×4 k-mesh, 392-point k-mesh for the density of states): 84 s on 16 vCPUs (Intel Xeon)."]}}